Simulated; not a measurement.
{"formula": "CaAl4O7", "space_group": "C2/c", "property": "Seebeck coefficient against doping and temperature", "of": {"carriers": "electrons"}, "method": {"name": "Boltzmann equation at a constant relaxation time, on r²SCAN's bands with spin–orbit coupling", "program": "The DFT code and BoltzTraP2 26.3.1", "known_error": "In our only tests with gaps over 1 eV in r²SCAN, on three oxides and TiCoSb, whose gaps reach 2.2 eV, it fell short of all 14 measured coefficients, typically by a third."}, "notes": ["BoltzTraP2 interpolated the bands from 197 k-points that symmetry leaves distinct, and misses further points near the edges by about 1 meV.", "Each mass is that of one parabolic band with as many electrons and the same conductivity or Seebeck coefficient.", "The values without an axis are for grains of all orientations side by side. In so low a symmetry the axes are the conductivity's principal ones, which are found anew at each doping and temperature.", "While one sign of carrier conducts, the coefficient depends on how the relaxation time changes with energy, and not on its length. The second set of values has scattering in proportion to the density of states, which in doped crystals missed measurements by more, nearly always falling short, and sometimes had the wrong sign.", "The highest power factor is sought among the dopings of 10¹⁷ to 10²¹ per cm³ that give the coefficient the carriers' own sign, and leave the Fermi level within 0.5 eV of the gap.", "Doping only moves the Fermi level in the static crystal's bands, which is crude at 10²¹ per cm³. Phonon drag and polarons are left out, and whether the crystal can be so doped or so heated isn't calculated.", "The remaining notes are on the crystal's structure and ground state.", "The gap in r²SCAN is typically 20 to 30% too narrow, by our tests."], "caution": "Some of these results are doubtful; see the notes after them.", "values": {"net_doping_per_cm3": [1e+18, 1e+19, 1e+20, 1e+21], "seebeck_coefficient_microvolt_per_K": {"300 K": [-387, -198, -60, null], "600 K": [-477, -282, -112, null], "900 K": [-530, -334, -152, null]}, "seebeck_coefficient_with_scattering_by_density_of_states_microvolt_per_K": {"300 K": [-338, -156, -39, null], "600 K": [-428, -236, -78, null], "900 K": [-481, -285, -111, null]}, "seebeck_coefficient_by_axis_microvolt_per_K": {"best conducting": {"300 K": [-387, -198, -61, null], "600 K": [-477, -282, -112, null], "900 K": [-530, -334, -153, null]}, "second": {"300 K": [-387, -198, -60, null], "600 K": [-477, -282, -112, null], "900 K": [-530, -334, -153, null]}, "third": {"300 K": [-386, -197, -60, null], "600 K": [-476, -281, -111, null], "900 K": [-529, -332, -151, null]}}, "conductivity_over_relaxation_time_1e18_per_ohm_m_s": {"300 K": [0.064, 0.63, 6.1, null], "600 K": [0.062, 0.62, 6.0, null], "900 K": [0.061, 0.61, 5.9, null]}, "conductivity_over_relaxation_time_by_axis_1e18_per_ohm_m_s": {"best conducting": {"300 K": [0.066, 0.66, 6.3, null], "600 K": [0.065, 0.64, 6.3, null], "900 K": [0.063, 0.63, 6.1, null]}, "second": {"300 K": [0.063, 0.63, 6.0, null], "600 K": [0.062, 0.61, 6.0, null], "900 K": [0.06, 0.6, 5.9, null]}, "third": {"300 K": [0.062, 0.62, 5.9, null], "600 K": [0.061, 0.6, 5.8, null], "900 K": [0.059, 0.59, 5.7, null]}}, "fermi_level_above_the_conduction_band_bottom_eV": {"300 K": [-0.05, 0.02, 0.17, null], "600 K": [-0.16, -0.03, 0.16, null], "900 K": [-0.28, -0.1, 0.14, null]}, "conductivity_mass_in_electron_masses": {"300 K": [0.44, 0.44, 0.46, null], "600 K": [0.45, 0.45, 0.47, null], "900 K": [0.46, 0.46, 0.48, null]}, "seebeck_mass_in_electron_masses": {"300 K": [0.44, 0.44, 0.44, null], "600 K": [0.44, 0.44, 0.45, null], "900 K": [0.44, 0.44, 0.45, null]}, "highest_power_factor_over_relaxation_time_1e10_W_per_m_K2_s": {"300 K": 2.8, "600 K": 7.6, "900 K": 14}, "doping_at_that_power_factor_per_cm3": {"300 K": 3e+19, "600 K": 7e+19, "900 K": 1e+20}, "seebeck_coefficient_at_that_power_factor_microvolt_per_K": {"300 K": -129, "600 K": -131, "900 K": -134}, "gap_of_these_bands_eV": 4.77}, "structure": {"cell": {"a": 12.856, "b": 8.875, "c": 5.449, "beta": 106.51}, "sites": [["Ca", "4e", 0, 0.1937, 0.25], ["Al", "8f", 0.1204, 0.4405, 0.7443], ["Al", "8f", 0.1632, 0.0861, 0.8038], ["O", "4e", 0, 0.468, 0.25], ["O", "8f", 0.1153, 0.0533, 0.0689], ["O", "8f", 0.1185, 0.2549, 0.6488], ["O", "8f", 0.1929, 0.4435, 0.0809]], "relaxed_in": "r²SCAN", "starting_structure": "a measured one from the Crystallography Open Database"}, "ground_state": {"method": "r²SCAN", "program": "dft", "energy_above_hull_meV_per_atom": 2, "magnetic_order": "none"}, "notes_on_the_results": {"notes": ["The bands have a gap of 4.77 eV, against a gap of 4.77 eV without spin–orbit coupling.", "Within 0.3 eV of their bottom, the conduction bands have minima at Γ (one valley).", "A null Seebeck coefficient at one doping is where the Fermi level would lie over 0.5 eV beyond the gap, which wasn't calculated."]}, "run_times": {"this_property": ["r²SCAN+SOC single point with band energies, 3 runs (24 atoms, 36 k-points): from 69 s (bands at 42 k-points) to 3.3 min (bands at 145 k-points) on 16 vCPUs (AMD EPYC), summing to 5.9 min.", "BoltzTraP2, band interpolation and Boltzmann transport (24 atoms, 10 bands, 197 irreducible k-points): 5 s on 4 vCPUs (AMD EPYC).", "BoltzTraP2, band interpolation and search for valleys (24 atoms, 10 bands, 197 irreducible k-points): 2 s on 4 vCPUs (AMD EPYC).", "Together these used 95 vCPU-minutes."]}}